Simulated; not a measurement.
{"formula": "BaRuO4Cl", "space_group": "P-1", "property": "refractive index and optical absorption", "method": {"name": "r²SCAN by independent particles, moved to HSE06's gap, without excitons, local fields, phonons or spin–orbit coupling", "program": "dft", "known_error": "We have no test on magnets, and in our tests on 54 other crystals with direct gaps over 1.2 eV, it missed the refractive index measured below the gap by 3% on average."}, "notes": ["The onsets share the error of HSE06's gap. In our one test on a magnet of a 4d or 5d metal HSE06's gap was about 2 eV wider than the measured one, and in 44 magnetic insulators of 3d metals it missed by 0.7 eV on average.", "Coordinates of k are in the reciprocal axes of the conventional cell.", "The remaining notes are on the crystal's structure and ground state.", "r²SCAN can choose the wrong magnetic order, or give one to a crystal that really has none."], "caution": "Some of these results are doubtful; see the notes after them.", "structure": {"cell": {"a": 5.683, "b": 7.448, "c": 7.613, "alpha": 78.19, "beta": 72.61, "gamma": 82.78}, "sites": [["Ba", "2i", 0.2237, 0.3778, 0.2227], ["Ru", "2i", 0.4159, 0.7919, 0.333], ["Cl", "2i", 0.1989, 0.7206, 0.9052], ["O", "2i", 0.1765, 0.6491, 0.4589], ["O", "2i", 0.2881, 0, 0.2521], ["O", "2i", 0.3862, 0.215, 0.5349], ["O", "2i", 0.4346, 0.3207, 0.8522]], "relaxed_in": "r²SCAN", "starting_structure": "a calculated one from the Alexandria database"}, "values": {"refractive_index_at_long_wavelengths": 1.99, "electronic_permittivity": 3.97, "refractive_index_at_589_nm": 1.84, "refractive_index_at_589_nm_by_polarisation": {"at 49° from b": 1.62, "nearly perpendicular to the bc plane": 1.87, "at 37° from c": 2.01}, "birefringence_at_long_wavelengths": 0.128, "birefringence_at_589_nm": 0.388, "abbe_number": null, "onset_of_direct_absorption_at_1_per_μm_eV": 1.62, "onset_above_band_gap_eV": 0.03, "onset_of_direct_absorption_at_10_per_μm_eV": 1.81, "direct_absorption_at_589_nm_per_μm": 0.57, "efficiency_of_an_ideal_solar_cell_0.5_μm_thick_by_direct_absorption_percent": 16.3}, "ground_state": {"method": "r²SCAN", "program": "dft", "energy_above_hull_meV_per_atom": 79, "magnetic_order": "ferromagnetic", "kind_of_order_is_decided_in_this_method": false}, "notes_on_the_results": {"notes": ["Every transition is moved up by 1.37 eV, which makes the least direct gap 1.62 eV, as in HSE06. The band gap in HSE06 is 1.59 eV, and without phonons nothing is absorbed between the two.", "The transition across r²SCAN's least direct gap, at the zone-boundary point k = (0, 0.5, 0), is weak: its Kane energy 2|p|²/m is 0.02 eV, as a mean over polarisations. No transition at that point up to 3.0 eV higher has a mean Kane energy of 1 eV.", "The polarisations' onsets lie close together: their spread, from where one reaches 1 per μm to where all do, is 0.07 eV.", "Up to 9 eV, the mean ε₂, smoothed by 0.1 eV, has 7 peaks, of which the lowest in energy and the most prominent are 1.6 at 1.8 eV, 3.8 at 4.8 eV, 3.7 at 6.9 eV and 5.9 at 8.6 eV.", "Light of 589 nm lies above the direct gap, so the index there is the real part of a complex one, which we haven't tested and which can change fast with the wavelength. The mean index rises by 0.2518 from 656 to 486 nm, for an Abbe number of 3.3, which doesn't count, since the crystal absorbs at or near those wavelengths.", "Sunlight (AM1.5G) offers 25.8 mA/cm² above the band gap of 1.59 eV, of which a film 500 nm thick on a mirror, with no reflection at its front, absorbs 13.9. With only the radiative loss of a perfect absorber with that gap, a film's efficiency would be 16.3%. That is as uncertain as the absorption near the edge.", "The shift exceeds the gap that it corrects, so the strength of the absorption near the edge is uncertain. Where that absorption is strong, the index is uncertain too, even at long wavelengths. In a magnet one shift for all transitions is crude, and those within an ion's own shell, which colour many such crystals, are missing.", "The remaining notes are on the crystal's structure and ground state.", "The crystal's relaxation began in space group C2/m with 14 atoms in the primitive cell, and didn't keep that symmetry.", "The magnetic order is undecided, since the lowest states are too close to rank with confidence.", "The gap depends on the order: in r²SCAN and on the same k-points, another state, with opposed spins and no net moment, has a gap that is 0.13 eV wider.", "Without a U, the gap in r²SCAN of a compound with moments on an open d shell can be several times too narrow.", "The ground state leaves out spin–orbit coupling, which is strong on Ru, and can change or remove the moments, and with them the order and any gap."]}, "run_times": {"this_property": ["HSE06 single point with band energies (14 atoms, 24 k-points, bands at 5 k-points, spin-polarised): 66 s on 16 vCPUs (Intel Xeon).", "r²SCAN single point with independent-particle optics (14 atoms, 140 k-points, 135 bands, k·p interpolation between the k-points, spin-polarised): 1.8 min on 16 vCPUs (Intel Xeon).", "r²SCAN single point with independent-particle optics (14 atoms, 140 k-points, 1 k-point for the optics, 38 empty bands, spin-polarised): 55 s on 16 vCPUs (Intel Xeon).", "Together these used 61 vCPU-minutes."]}}